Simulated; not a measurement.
{"conductor": "OsAl (CsCl type)", "space_group": "Pm-3m (221)", "shape": "a free-standing (110) film", "atoms_in_the_bare_cut's_repeat": "Al3Os3", "nominal_thickness_nm_at_r²SCAN's_lattice": 0.64, "series": ["The (110) films of OsAl (CsCl type)", "Conductors' bare films of about 0.7 nm in thickness"], "about": "The ballistic conductance counts the channels that are open along the current, with the atoms at rest. It's the most that this perfect periodic structure could pass, with ideal contacts, and isn't a resistivity: a real line conducts far less once it's longer than a mean free path, and roughness can scatter its surface's states most.", "method": "Plane-wave PAW DFT in VASP, in r²SCAN, PBEsol, RPBE and PBEsol+SOC, at 450 eV, with the datasets Al and Os, about 15 Å of vacuum and no dipole correction. The structure is r²SCAN's, and in PBEsol and RPBE it's scaled evenly to that method's own bulk volume, without being relaxed again. PBEsol+SOC adds spin–orbit coupling to PBEsol's converged potential, without further self-consistency. The self-consistent run, which gives the work function, has a Gaussian smearing of 0.06 eV, and k-points that span 60 Å or more. In its fixed potential we took the bands and their slopes at 1333 k-points in r²SCAN, on a mesh that is 3 times as fine near the Fermi level. Our own script then continued each level linearly across its cell of that mesh, found the chemical potential at 300 K, and averaged the number of open channels over the electrons' energies. The bulk's values are calculated likewise, along the same direction. The nominal thickness is that of a layer that holds the conductor's atoms at the bulk's mean volume for an atom. The excess energy is at 0 K, over as much of the bulk crystal as its atoms make. 1 fΩ m² is 10⁻¹⁵ Ω m², and one quantum is 77.5 µS.", "structure_found_by": "It's a flat cut through the crystal. It keeps r²SCAN's bulk lattice along its plane, in the shortest repeat. PBEsol relaxed all its atoms, both as cut and from a shaken start with no symmetry. The shaken one ended no lower, to within 4 meV, so r²SCAN then relaxed the other. Longer repeats and other packings weren't searched, so it needn't be the lowest form, and a real film might reconstruct or break up. r²SCAN's relaxation has 0.1 eV of smearing, and k-points that span 40 Å or more. With those it also tried a start with parallel moments and one with mixed signs. No moment of 0.1 μB stayed that lowers the cell by 3 meV, so the final runs start with no spin.", "tests": "Our sums gave free electrons' exact conductance within 1% in one, two and three dimensions, but they can miscount at a node or a small gap, usually upwards, unless the mesh there is very fine. Several metals' bulk conductances are within about 1% of those that a second code, our DFT code, gave by another method, and CoSi's and CuAl2's within 3%. A finer mesh moved most tested bulks' by at most about 1%. In seven films, of Cu, Ru, Mo, NiAl, MoP, CoSi and NbAs, a cutoff of 600 eV, 5 Å more vacuum, denser k-points or a finer mesh for the bands moved r²SCAN's conductance by at most 1.1%, its excess energy by 0.4% and its work function by 0.03 eV (0.7%). ", "lab_check": "The conductance hasn't been checked against measurements. The work functions missed our check, on 24 clean faces of ten elements, in films of 1.5 nm or more, against Derry, Kern and Worth's recommended values (as arXiv:1902.07811 quotes them). On average r²SCAN's were 0.28 eV (5.9%) off, PBEsol's 0.20 eV (4.2%) and RPBE's 0.41 eV (8.7%), mostly too low, where our mark was 5%. Their changes between faces were 38 to 43% off, against a mark of 35%, though about 89% had the right sign.", "results": {"r²SCAN": {"ballistic_conductance_along": {"[001]": {"in_quanta_of_2e2_over_h_per_nm_of_width": 10.1, "per_area_of_the_cross_section_per_fOhm_m2": 1.23, "the_bulk's_per_fOhm_m2": 1.26, "over_the_bulk's": 0.977, "quanta_with_the_chemical_potential_shifted_by_eV": {"-0.2": 8.52, "-0.1": 8.43, "+0.1": 9.55, "+0.2": 8.14}, "conductivity_over_the_bulk's_if_all_states_had_one_lifetime": 0.57}, "[1-10]": {"in_quanta_of_2e2_over_h_per_nm_of_width": 8.51, "per_area_of_the_cross_section_per_fOhm_m2": 1.04, "the_bulk's_per_fOhm_m2": 1.36, "over_the_bulk's": 0.763, "quanta_with_the_chemical_potential_shifted_by_eV": {"-0.2": 7.85, "-0.1": 7.59, "+0.1": 8.83, "+0.2": 7.84}, "conductivity_over_the_bulk's_if_all_states_had_one_lifetime": 0.567}}, "density_of_states_at_the_chemical_potential_per_eV_and_atom_of_the_conductor": 1.01, "the_bulk's_density_of_states": 0.623, "work_function_eV": 4.85, "excess_energy_eV_per_atom": 0.694, "excess_energy_per_nominal_surface_J_m2": 2.62}, "PBEsol": {"lengths_scaled_by": 0.9991, "ballistic_conductance_along": {"[001]": {"in_quanta_of_2e2_over_h_per_nm_of_width": 10.8, "per_area_of_the_cross_section_per_fOhm_m2": 1.32, "the_bulk's_per_fOhm_m2": 1.27, "over_the_bulk's": 1.04, "quanta_with_the_chemical_potential_shifted_by_eV": {"-0.2": 8.95, "-0.1": 8.92, "+0.1": 10.0, "+0.2": 7.93}, "conductivity_over_the_bulk's_if_all_states_had_one_lifetime": 0.605}, "[1-10]": {"in_quanta_of_2e2_over_h_per_nm_of_width": 8.74, "per_area_of_the_cross_section_per_fOhm_m2": 1.07, "the_bulk's_per_fOhm_m2": 1.37, "over_the_bulk's": 0.778, "quanta_with_the_chemical_potential_shifted_by_eV": {"-0.2": 8.1, "-0.1": 7.85, "+0.1": 9.27, "+0.2": 7.61}, "conductivity_over_the_bulk's_if_all_states_had_one_lifetime": 0.546}}, "density_of_states_at_the_chemical_potential_per_eV_and_atom_of_the_conductor": 1.1, "the_bulk's_density_of_states": 0.643, "work_function_eV": 4.95, "excess_energy_eV_per_atom": 0.71, "excess_energy_per_nominal_surface_J_m2": 2.69}, "RPBE": {"lengths_scaled_by": 1.0117, "ballistic_conductance_along": {"[001]": {"in_quanta_of_2e2_over_h_per_nm_of_width": 10.3, "per_area_of_the_cross_section_per_fOhm_m2": 1.24, "the_bulk's_per_fOhm_m2": 1.23, "over_the_bulk's": 1.0, "quanta_with_the_chemical_potential_shifted_by_eV": {"-0.2": 8.85, "-0.1": 8.62, "+0.1": 9.46, "+0.2": 8.0}, "conductivity_over_the_bulk's_if_all_states_had_one_lifetime": 0.584}, "[1-10]": {"in_quanta_of_2e2_over_h_per_nm_of_width": 8.57, "per_area_of_the_cross_section_per_fOhm_m2": 1.03, "the_bulk's_per_fOhm_m2": 1.33, "over_the_bulk's": 0.775, "quanta_with_the_chemical_potential_shifted_by_eV": {"-0.2": 8.03, "-0.1": 7.7, "+0.1": 8.91, "+0.2": 7.68}, "conductivity_over_the_bulk's_if_all_states_had_one_lifetime": 0.552}}, "density_of_states_at_the_chemical_potential_per_eV_and_atom_of_the_conductor": 1.13, "the_bulk's_density_of_states": 0.683, "work_function_eV": 4.71, "excess_energy_eV_per_atom": 0.603, "excess_energy_per_nominal_surface_J_m2": 2.23}, "PBEsol+SOC": {"lengths_scaled_by": 0.9991, "ballistic_conductance_along": {"[001]": {"in_quanta_of_2e2_over_h_per_nm_of_width": 8.39, "per_area_of_the_cross_section_per_fOhm_m2": 1.02, "the_bulk's_per_fOhm_m2": 1.21, "over_the_bulk's": 0.844, "quanta_with_the_chemical_potential_shifted_by_eV": {"-0.2": 7.76, "-0.1": 8.45, "+0.1": 8.44, "+0.2": 7.53}, "conductivity_over_the_bulk's_if_all_states_had_one_lifetime": 0.538}, "[1-10]": {"in_quanta_of_2e2_over_h_per_nm_of_width": 7.56, "per_area_of_the_cross_section_per_fOhm_m2": 0.922, "the_bulk's_per_fOhm_m2": 1.25, "over_the_bulk's": 0.737, "quanta_with_the_chemical_potential_shifted_by_eV": {"-0.2": 7.28, "-0.1": 7.75, "+0.1": 7.04, "+0.2": 6.49}, "conductivity_over_the_bulk's_if_all_states_had_one_lifetime": 0.52}}, "density_of_states_at_the_chemical_potential_per_eV_and_atom_of_the_conductor": 0.884, "the_bulk's_density_of_states": 0.63}}, "agreement_on_the_conductance_per_area": {"[001]": {"range_across_methods_as_percent_of_their_mean": 25, "it_is": "above the bulk's in some methods, and below it in others"}, "[1-10]": {"range_across_methods_as_percent_of_their_mean": 14, "it_is": "below the bulk's in every method"}}, "inside_the_film": {"about": "In r²SCAN. The shares of the conductance along [001] weigh each state by its projections on the atoms' spheres, which favour d orbitals.", "layers": 3, "spacings_of_the_top_layers_in_the_bulk_and_here_A": [[2.12, 2.099], [2.12, 2.099]], "percent_of_the_conductance_by_layer_from_the_top": [["AlOs", 31.7], ["AlOs", 36.7], ["AlOs", 31.7]]}, "structure_in_r²SCAN": {"repeat_A": [[2.9976, 0.0, 0.0], [0.0, 4.2392, 0.0]], "currents'_directions": {"[001]": [1.0, 0.0, 0.0], "[1-10]": [0.0, 1.0, 0.0]}, "atoms_A": [["Os", 1.499, 2.12, 7.531], ["Al", 0.0, 0.0, 7.47], ["Os", 1.499, 0.0, 9.6], ["Al", 0.0, 2.12, 9.6], ["Os", 1.499, 2.12, 11.669], ["Al", 0.0, 0.0, 11.73]]}, "run_times": ["r²SCAN relaxation of a bulk crystal, in VASP (2 atoms): 13 s on 16 vCPUs (AMD EPYC).", "r²SCAN bands of a bulk crystal, in VASP (2 atoms): 427 s on 16 vCPUs (AMD EPYC).", "PBEsol relaxation of a bulk crystal, in VASP, 2 runs (2 atoms): 7 to 10 s each on 16 vCPUs (AMD EPYC, Intel Xeon).", "PBEsol bands of a bulk crystal, in VASP (2 atoms): 176 s on 16 vCPUs (AMD EPYC).", "RPBE relaxation of a bulk crystal, in VASP, 2 runs (2 atoms): 8 to 12 s each on 16 vCPUs (AMD EPYC).", "RPBE bands of a bulk crystal, in VASP (2 atoms): 134 s on 16 vCPUs (Intel Xeon).", "PBEsol bands with spin–orbit coupling of a bulk crystal, in VASP (2 atoms): 697 s on 16 vCPUs (AMD EPYC).", "PBEsol relaxation of a film, in VASP, 2 runs (6 atoms): 47 to 119 s each on 16 vCPUs (AMD EPYC).", "r²SCAN relaxation of a film, in VASP (6 atoms): 239 s on 16 vCPUs (Intel Xeon).", "r²SCAN single point of a film, in VASP, 2 runs (6 atoms): 332 to 496 s each on 16 vCPUs (Intel Xeon).", "r²SCAN bands of a film, in VASP (6 atoms): 2,592 s on 16 vCPUs (AMD EPYC).", "r²SCAN single point of a bulk crystal, in VASP (2 atoms): 202 s on 16 vCPUs (AMD EPYC).", "PBEsol bands of a film, in VASP (6 atoms): 1,120 s on 16 vCPUs (Intel Xeon).", "PBEsol single point of a bulk crystal, in VASP (2 atoms): 40 s on 16 vCPUs (Intel Xeon).", "RPBE bands of a film, in VASP (6 atoms): 1,203 s on 16 vCPUs (AMD EPYC).", "RPBE single point of a bulk crystal, in VASP (2 atoms): 67 s on 16 vCPUs (Intel Xeon).", "PBEsol bands with spin–orbit coupling of a film, in VASP (6 atoms): 2,633 s on 16 vCPUs (AMD EPYC)."]}